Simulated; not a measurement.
{"formula": "Rh2Ga", "space_group": "Pnma", "property": "orbital make-up of the electronic states", "method": {"name": "r²SCAN, with Löwdin's projections of the states", "program": "our DFT code", "known_error": "In our tests on 61 crystals, our DFT code and VASP agreed within 0.05 eV on a centre and 1 point on a share nine times in ten, but another choice of orbitals often changes a share by 10 to 60% of itself, and typically moves a centre by 0.1 eV, or by 0.3 for an early metal's d and 0.7 for a metal's p."}, "notes": ["Our DFT code projects the states on free atoms' orbitals, made orthogonal by Löwdin's method, and our own script averages over energy, so counts and shares are approximate.", "A shell's centre is the mean energy of the middle 80% of its filled states, over all its element's atoms, and its marks are the means around their 10% and 90% points. Its count includes its share of the bonds, so a formally empty shell has one too.", "Energies are from the Fermi level, and states are counted down to −12 eV, or −17 for Ga 4s and Ga 4p. A shell may have gaps between its marks, so its centre is a mean and needn't be a level. Weight in a distant band can pull a mark far out, and the centre too.", "Densities of states are of both spins, and are converged to about 5%, except beside narrow peaks and in dips. Those at the Fermi level are averaged over about 0.1 eV, so beside a steep edge they take in its tail.", "The rest of the states lies in shells that aren't named, such as most elements' outer s, or in no orbital, as between the atoms. Most metals' empty p shells aren't projected on, so their neighbours' counts and shares take in part of that weight."], "values": {"filled_shells": {"Rh 4d": {"electrons_per_atom": 8.3, "centre_eV": -2.55, "lower_mark_eV": -4.9, "upper_mark_eV": -0.6}, "Ga 4s": {"electrons_per_atom": 1.1, "centre_eV": -7.33, "lower_mark_eV": -8.9, "upper_mark_eV": -2.7}, "Ga 4p": {"electrons_per_atom": 2.1, "centre_eV": -3.89, "lower_mark_eV": -6.5, "upper_mark_eV": -1.3}}, "states_at_the_fermi_level_per_eV_per_atom": 0.59, "mean_states_per_eV_per_atom_in_ranges_from_the_fermi_level": {"−1.5 to 0 eV": 1.2, "−0.3 to 0 eV": 0.67, "0 to 0.3 eV": 0.67, "0 to 1.5 eV": 0.5}, "shares_at_the_fermi_level_percent": {"Rh 4d": 88, "Ga 4p": 6, "Ga 4s": 2, "the rest": 4}, "states_at_the_fermi_level_per_eV_per_atom_of_its_element": {"Rh 4d": 0.78, "Ga 4s": 0.037, "Ga 4p": 0.11}}, "structure": {"cell": {"a": 5.254, "b": 4.109, "c": 7.636}, "sites": [["Rh", "4c", 0.0306, 0.25, 0.2222], ["Rh", "4c", 0.1753, 0.25, 0.568], ["Ga", "4c", 0.1928, 0.25, 0.9005]], "relaxed_in": "r²SCAN", "starting_structure": "a calculated one from the Alexandria database"}, "ground_state": {"method": "r²SCAN", "program": "our DFT code", "energy_above_hull_meV_per_atom": 0, "magnetic_order": "none"}, "notes_on_the_results": {"notes": ["Within 1.5 eV of the Fermi level the density of states, per eV and atom and averaged over about 0.1 eV, is highest (1.46) at −1.20 eV. Within 1.5 eV of the Fermi level it is lowest (0.34) at +0.80 eV."]}, "run_times": {"this_property": ["Our DFT code, r²SCAN single point with density of states (12 atoms, 315 k-points, 1,872-point k-mesh for the density of states): 41 s on 16 vCPUs (Intel Xeon)."]}}